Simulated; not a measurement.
{"formula": "RaGdCl5", "space_group": "C2/c", "property": "Mössbauer parameters", "of": {"nucleus": "155Gd"}, "method": {"name": "r²SCAN+rVV10", "program": "dft", "known_error": "In our tests its isomer shifts missed 17 measured ones by 0.02 mm/s on average, of a range of 0.7."}, "notes": ["The parameters are for atoms at rest. Velocities are for the γ ray of 86.5 keV. The coupling is eQVzz, for the ground level's tabulated quadrupole moment Q of +1270 mb (Stone, IAEA, INDC(NDS)-0833, 2021).", "The isomer shift is against a source in SmPd₃, from the density at the nucleus by a straight line that is fitted to the measured shifts of 17 sites. Thirteen of those sites are in closely related silicides, and none is in an oxide. In our tests on three metals, Vzz was 0.4 to 1.6 times the measured one.", "Spin–orbit coupling is left out, which can move the gradients at and beside Gd. In our tests it moved some heavy elements' by next to nothing, and Bi's in Bi₂Se₃ by over half.", "The gradients are those of the magnetic state, whose order, uneven filling of the orbitals or slight distortion can give a site a gradient or an asymmetry that the structure's symmetry forbids.", "Where the asymmetry is near 1, the signs and Vzz's axis say little.", "The remaining notes are on the crystal's structure and ground state.", "Nearly all the compounds of Ra from which the hull is built are copies of like elements' compounds, so a missing competing phase is likelier than usual.", "The gap of a halide in r²SCAN+rVV10 is typically 25 to 35% too narrow, by our tests.", "With spin–orbit coupling a gap in r²SCAN+rVV10 is usually too narrow, so it needn't be nearer the real one than the gap without.", "r²SCAN+rVV10 can choose the wrong magnetic order, or give one to a crystal that really has none."], "caution": "The crystal's structure or ground state is in some doubt; see the notes after the results.", "structure": {"cell": {"a": 5.588, "b": 19.354, "c": 6.863, "beta": 92.55}, "sites": [["Ra", "4e", 0, 0.1707, 0.25], ["Gd", "4e", 0, 0.4233, 0.25], ["Cl", "4e", 0, 0.8721, 0.25], ["Cl", "8f", 0.0086, 0.3132, 0.998], ["Cl", "8f", 0.2443, 0.47, 0.5931]], "relaxed_in": "r²SCAN+rVV10", "starting_structure": "a guess, made by putting other elements into another crystal's structure, with its cell estimated from like compounds, by learned potentials and a fit to DFT's volumes"}, "values": {"sites": {"Gd": {"isomer_shift_mm_per_s": 0.61, "quadrupole_coupling_mm_per_s": 4.1, "Vzz_1e21_V_per_m2": 9.32, "asymmetry": 0.98}}}, "ground_state": {"method": "r²SCAN+rVV10", "program": "dft", "energy_above_hull_meV_per_atom": 0, "magnetic_order": "ferromagnetic", "kind_of_order_is_decided_in_this_method": false}, "notes_on_the_results": {"notes": ["At Gd the asymmetry is so near 1 that the quadrupole coupling and Vzz have no sign.", "No hyperfine field is given, since in our tests at Eu and Gd its contact part was 3 to 8 times the whole measured field.", "The remaining notes are on the crystal's structure and ground state.", "The magnetic order is undecided, since the lowest states are too close to rank with confidence."]}, "run_times": {"this_property": ["r²SCAN+rVV10 single point with electric field gradients (14 atoms, 144 k-points, spin-polarised): 1.8 min on 16 vCPUs (Intel Xeon)."]}}